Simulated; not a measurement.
{"formula": "CdC4N2H4Cl2", "space_group": "C2/m", "property": "relaxed structure and formation energy", "method": {"name": "r²SCAN+rVV10", "program": "dft", "known_error": "On molecular and organic crystals with hydrogen in our tests, none with a Hubbard U, it put 14 formation energies 0.1 eV per atom below their measured enthalpies, and made volumes 5% too small, on average. Its competing phases and elements may have used any of our builds. Put on one zero, their energies agreed within 0.13 meV per atom in nine of ten, but about one magnetic run in fifty ended in another state."}, "notes": ["A learned potential took the relaxation's first steps, and DFT finished it. No distortion of lower symmetry was looked for, except any that an order of spins or orbitals brings, so the crystal may be unstable against one.", "The hull is built from a list of measured and predicted phases of these elements, in the same method. Most of those were relaxed by a learned potential and then loosely by DFT, which in a few left the potential's cell as it was.", "The formation energy leaves out zero-point energy, which matters with so much hydrogen.", "An organic compound can lie far above the hull and still keep, since its bonds change only over high barriers.", "The formation energy is relative to hcp Cd, graphite, N₂ molecules, H₂ molecules and Cl₂ molecules.", "Our list of phases has no other structure of this formula, so none was compared.", "The gap in r²SCAN+rVV10 is typically 20 to 30% too narrow, by our tests."], "structure": {"cell": {"a": 11.722, "b": 7.524, "c": 3.725, "beta": 94.37}, "sites": [["Cd", "2a", 0, 0, 0], ["C", "8j", 0.0912, 0.4078, 0.9104], ["N", "4g", 0, 0.3164, 0], ["H", "8j", 0.1647, 0.3332, 0.8348], ["Cl", "4i", 0.1578, 0, 0.537]], "relaxed_in": "r²SCAN+rVV10", "before_relaxation": {"source": "a measured one from the Crystallography Open Database", "space_group": "C2/m", "cell": {"a": 11.807, "b": 7.545, "c": 3.737, "beta": 93.53}, "sites": [["Cd", "2a", 0, 0, 0], ["C", "8j", 0.0903, 0.4078, 0.9122], ["N", "4g", 0, 0.3166, 0], ["H", "8j", 0.1548, 0.3474, 0.8495], ["Cl", "4i", 0.1544, 0, 0.5282]]}}, "values": {"formation_energy_eV_per_atom": -0.333, "energy_above_hull_meV_per_atom": 196, "cohesive_energy_eV_per_atom": 4.47, "band_gap_eV": 2.82, "gap_is_direct": false, "least_direct_gap_eV": 3.08, "density_g_per_cm3": 2.67, "volume_Å3_per_atom": 12.6, "magnetic_order": "none", "dimensions_of_bonding": 2, "is_polar": false, "nearest_neighbours_Å": {"C–H": 1.08, "C–N": 1.33, "Cd–N": 2.38, "Cd–Cl": 2.62}, "neighbours": {"Cd": "2 N at 2.38 Å (180° apart) and 4 Cl at 2.62 Å [CdN₂Cl₄ octahedron]", "C": "1 H at 1.08 Å, 1 N at 1.33 Å and 1 C at 1.39 Å (N–C–C 121°)", "N": "2 C at 1.33 Å (118° apart) and 1 Cd at 2.38 Å", "H": "1 C at 1.08 Å", "Cl": "2 Cd at 2.62 Å (91° apart)"}, "shortest_distances_of_other_pairs_Å": {"Cd–Cd": 3.72}, "lowest_mixture_of_other_formulas": [{"formula": "Cd(NH3)2Cl2", "space_group": "C2/m", "share_of_atoms": 0.564, "formation_energy_eV_per_atom": -0.738, "structure_is_from": "the Materials Project"}, {"formula": "C", "share_of_atoms": 0.308}, {"formula": "CdCl2", "space_group": "R-3m", "share_of_atoms": 0.077, "formation_energy_eV_per_atom": -1.429, "structure_is_from": "the Materials Project"}, {"formula": "N2", "space_group": "P4_2/mnm", "share_of_atoms": 0.051, "formation_energy_eV_per_atom": -0.047, "structure_is_from": "the Materials Project"}], "energy_above_that_mixture_meV_per_atom": 196}, "measured": ["Measured at 295 K: a = 11.807 Å, b = 7.545 Å, c = 3.737 Å and β = 93.53° (Lusi et al., CrystEngComm, 2011; COD 7206216). The relaxed volume is 1.4% smaller. In the measured cell, the relaxed fractional coordinates put every atom but H within 0.05 Å of its measured place, and every H within 0.17 Å. A measured place of H is often rough, above all where it was found with X-rays, which hardly see H and put it too near the atom that it is bonded to.", "Measured: volume 12.78 Å³/atom (295 K, diffraction)."], "notes_on_the_results": {"notes": ["Through its 2 N and 4 Cl, Cd shares edges with 2 Cd. That count leaves out C.", "The strongest bonds, judged by their lengths, form layers, and the shortest contact between those is H–H at 2.59 Å. Between atoms other than H it is C–Cl at 3.53 Å.", "The relaxed crystal is itself among the listed phases, and the Materials Project or the COD lists a sample in its space group.", "No moments survive from a start with parallel spins.", "The band gap is indirect, from Γ to the zone-boundary point k = (1, 0, −0.5). The least direct gap lies at the zone-boundary point k = (1, 0, −0.5). Here k is in the reciprocal axes of the conventional cell."]}, "run_times": {"relaxation_and_ground_state": ["r²SCAN+rVV10 single point (13 atoms, 48 k-points, spin-polarised): 10 s on 4 vCPUs (AMD EPYC).", "r²SCAN+rVV10 relaxation, 2 runs (13 atoms): 7 s (240 k-points, 2 steps) and 8 s (48 k-points, 10 steps) on 16 vCPUs.", "r²SCAN+rVV10 single point with band energies (13 atoms, 54 k-points, bands at 118 k-points): 8 s on 16 vCPUs (AMD EPYC).", "r²SCAN+rVV10 single point with band energies, 2 runs (13 atoms, 54 k-points): 9 s (bands at 35 k-points) and 9 s (bands at 15 k-points) on 4 vCPUs (AMD EPYC).", "Together these used 8.0 vCPU-minutes."]}}